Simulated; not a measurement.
{"formula": "Bi2TeS5", "space_group": "Cmcm", "property": "a calculation that gave no result", "of": {"calculation": "the study of a defect", "settings": {"put": "vacancy", "on": "S", "light": true}}, "method": {"name": "the study of a defect, for the crystal as relaxed in r²SCAN+rVV10", "program": "dft"}, "notes": ["The remaining notes are on the crystal's structure and ground state.", "The ground state's two gaps alone don't show whether spin–orbit coupling has inverted the bands.", "Without spin–orbit coupling, the gap in r²SCAN+rVV10 of a compound of Pb, Bi or Po can be far wider than the real one, as it is in PbTe and Bi₂Te₃."], "structure": {"cell": {"a": 5.502, "b": 13.951, "c": 12.69}, "sites": [["Bi", "8f", 0, 0.1678, 0.0675], ["Te", "4c", 0, 0.8341, 0.25], ["S", "4c", 0, 0.2904, 0.25], ["S", "8f", 0, 0.0522, 0.6133], ["S", "8f", 0, 0.3144, 0.5579]], "relaxed_in": "r²SCAN+rVV10", "starting_structure": "a calculated one from the Alexandria database"}, "ground_state": {"method": "r²SCAN+rVV10", "program": "dft", "energy_above_hull_meV_per_atom": 122, "magnetic_order": "none"}, "notes_on_the_results": {"notes": ["Across so narrow a gap the permittivity is found on a coarse k-mesh, and there a polar vibration is imaginary, at 177i cm⁻¹. Either the crystal would distort or that mesh is too coarse."]}, "run_times": {"this_calculation": ["r²SCAN single point, 2 runs (16 atoms): 19 s (24 k-points) and 22 s (80 k-points) on 4 vCPUs.", "r²SCAN single point with band energies, 2 runs (16 atoms, 48 k-points): 8 s (bands at 23 k-points) and 18 s (bands at 73 k-points) on 16 vCPUs (AMD EPYC).", "r²SCAN single point with band energies, 2 runs (16 atoms, 48 k-points, bands at 10 k-points): 17 to 18 s each on 4 vCPUs (AMD EPYC).", "HSE06 single point with band energies (16 atoms, 40 k-points, bands at 4 k-points): 2.1 min on 32 vCPUs (Intel Xeon).", "r²SCAN DFPT permittivity and Born charges with their ground state (16 atoms, 24 k-points): 27 min on 4 vCPUs (Intel Xeon Platinum 8488C).", "r²SCAN DFPT Γ-point phonons with their ground state (16 atoms, 24 k-points): 2.7 min on one H100 GPU.", "Together these used 3.1 vCPU-hours and 2.7 min of an H100."]}}